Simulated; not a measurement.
{"formula": "Eu2Pt2O7", "space_group": "Fd-3m", "property": "band gap", "method": {"name": "HSE06, without phonons or spin–orbit coupling", "program": "dft", "known_error": "We have no test on trivalent europium, whose empty 4f level may set the gap, and in our tests on three chalcogenides of divalent europium, whose gaps start from 4f levels, HSE06 was 1 to 1.5 eV narrower than the measured gap."}, "notes": ["The least direct gap is taken within one spin.", "HSE06's band edges were sought on its k-mesh, at points where the ground state's bands lie at or near their edges, and where its own levels pointed to a narrower gap. So a place that symmetry doesn't fix is usually taken from those bands, and is only rough.", "HSE06 with spin–orbit coupling isn't set up here for magnets.", "Spin–orbit coupling, which is left out, splits a partly filled f shell, and may change this gap markedly.", "Coordinates of k are in the reciprocal axes of the conventional cell.", "The remaining notes are on the crystal's structure and ground state.", "r²SCAN can make the volume of a compound of divalent Eu 5% too small. It also binds trivalent Eu too weakly, by about 0.6 eV for each Eu atom beyond its usual error, in our test against measurement.", "r²SCAN can choose the wrong magnetic order in a metal."], "caution": "The crystal's structure or ground state is in some doubt; see the notes after the results.", "structure": {"origin_choice": 2, "cell": {"a": 10.303}, "sites": [["Eu", "16c", 0, 0, 0], ["Pt", "16d", 0.5, 0.5, 0.5], ["O", "8a", 0.125, 0.125, 0.125], ["O", "48f", 0.4138, 0.125, 0.125]], "relaxed_in": "r²SCAN", "starting_structure": "a calculated one from the Materials Project"}, "values": {"band_gap_eV": 2.49, "gap_type": "indirect", "valence_top_at": "X", "conduction_bottom_at": "near k = (0.5, 0, 0)", "least_direct_gap_eV": 2.52, "least_direct_gap_at": "near k = (0.89, 0, 0)", "band_gap_with_spin_orbit_eV": null}, "ground_state": {"method": "r²SCAN", "program": "dft", "energy_above_hull_meV_per_atom": 0, "band_gap_eV": 0.0, "band_gap_with_spin_orbit_eV": 0.0, "magnetic_order": "ferromagnetic"}, "notes_on_the_results": {"notes": ["Both edges belong to the majority spin.", "The structure was relaxed as a metal's, since r²SCAN leaves it no gap.", "The remaining notes are on the crystal's structure and ground state.", "Its Eu has a moment of about 6 μB, which marks it as trivalent, or nearly so. The real trivalent ion has no moment in its ground state, since its orbital moment, which is left out here, cancels its spin. r²SCAN also puts its one empty majority-spin 4f level at or just above the Fermi level, which closes any real gap or makes it far too narrow.", "r²SCAN puts europium's filled 4f states too high, which often closes a gap, and then makes its magnetic order unreliable. In that functional the crystal's electrons nearly fill whole bands, so the real one may well be a semiconductor."]}, "run_times": {"this_property": ["HSE06 single point with band energies (22 atoms, 4×4×4 k-mesh, bands at 1 k-point, spin-polarised): 1.7 min on 16 vCPUs (AMD EPYC)."]}}